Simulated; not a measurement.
{"formula": "Ba2GdMoO6", "space_group": "C2/m", "property": "lattice thermal conductivity", "of": {"temperature_K": 300}, "method": {"name": "the phonons' Boltzmann equation with three-phonon, four-phonon and isotope scattering but none by spins, and wave-like tunnelling between branches, on forces from r²SCAN+U", "program": "The DFT code, phono3py 4.13 and FourPhonon 1.3, with our own scripts for the force constants", "known_error": "Our test against measurement left out runs that failed such a check."}, "notes": ["The crystal is taken as perfectly ordered, and any mixing of its elements on one kind of site, as in a solid solution, would usually lower the conductivity, and greatly if their masses differ widely.", "The forces are those of the antiferromagnetic state that was calculated, at 0 K. Heat that the spins carry is left out, and so is their scattering of phonons. That scattering would lower the lattice's part, above all where the spins are disordered. In our test at 300 K, MnF₂, MnO and MnTe, and NiO and Fe₂O₃ with a U, came out at 0.7 to 1.4 times their measured conductivities, but Cr₂O₃ at 3.4 times.", "An element's sites are numbered in the order in which the structure lists them.", "Wavevectors q are in the reciprocal axes of the conventional cell.", "The remaining notes are on the crystal's structure and ground state.", "The gap in r²SCAN+U may be too narrow, but a U on Mo or W can also open a gap in a crystal that is really a metal.", "r²SCAN+U can choose the wrong magnetic order, or give one to a crystal that really has none."], "caution": "Some of these results are doubtful; see the notes after them.", "values": {"conductivity_W_per_m_K": null}, "structure": {"cell": {"a": 8.336, "b": 8.566, "c": 5.948, "beta": 134.45}, "sites": [["Ba", "4g", 0, 0.2516, 0], ["Gd", "2c", 0, 0, 0.5], ["Mo", "2d", 0, 0.5, 0.5], ["O", "4h", 0, 0.2642, 0.5], ["O", "4i", 0.2419, 0, 0.438], ["O", "4i", 0.2963, 0, 0.0289]], "relaxed_in": "r²SCAN+U (U = 2.7 eV on Mo)", "starting_structure": "a calculated one from the Materials Project"}, "ground_state": {"method": "r²SCAN+U", "program": "dft", "energy_above_hull_meV_per_atom": 0, "magnetic_order": "antiferromagnetic"}, "notes_on_the_results": {"notes": ["Those differ slightly, which adds to the error of any difference between the runs, and can by itself fail a check.", "The conductivity isn't settled, since the fitted force constants miss the harmonic forces by 22.5%, where the limit is 5%. That is a failure of the fit, which in a magnet or a metal can come of the electrons changing their state as the atoms move.", "The fitted force constants miss the cubic forces by 33.7%, where the limit is 25%. That is a failure of the fit, which in a magnet or a metal can come of the electrons changing their state as the atoms move. The solution itself came to 3.06 W/(m K), as a mean over directions. That and the figures below may be far off, and count as no values. The force constants were fitted to the forces in 68 randomly displaced supercells, with Born charges found by perturbation theory with PBEsol+U, on the crystal as relaxed in that, with a U of 4.38 eV on Mo.", "By direction, the solution came to 3.00 W/(m K) along a, 3.34 along b and 3.05 along c, and its principal values are 2.77, 3.07 and 3.34. The lowest lies 16° from the normal to b and c.", "The heat capacity is 2.32 MJ/(m³ K). In displacements as large as classical thermal motion's, the cubic forces are 17% of the harmonic ones. The strongest bonds set that figure, which says little of a loosely held atom. Over all the modes, most of which carry little heat, the phonons' widths are on average 3.6% of their frequencies. Four-phonon collisions make 4% of the scattering of those that carry the heat.", "Half of the heat is carried by phonons below 66 cm⁻¹, and nine tenths below 184, in a spectrum that reaches 765. Half is carried by free paths of over 11 nm, in modes that hold 1.5% of the heat capacity. Half is carried by phonons that are faster than 2.6 km/s, and half by those that live longer than 5.0 ps. These medians follow whichever modes still carry the heat, so more scattering can raise them.", "By frequency, in steps of 50 cm⁻¹ from zero, the shares of the heat are 38, 23, 24, 7, 2, 1 and 2%, with 4% above 350. By branch, counted from the lowest at each wavevector, the first 6 carry 21, 19, 18, 1, 0 and 1%, and the other 24 together 40%.", "These are the 8 modes with the largest shares of the heat on this mesh of 882 wavevectors, each with its number of equivalent wavevectors, its frequency, speed and lifetime, and their joint share: branch 3 at q = (1/7, 1/7, −1/9), ×4, 47 cm⁻¹, 5.2 km/s, 14 ps, 2.6%; branch 3 at q = (0, 1/7, 0), ×2, 34 cm⁻¹, 5.9 km/s, 22 ps, 2.5%; branch 1 at q = (1/7, 0, −1/9), ×2, 19 cm⁻¹, 2.9 km/s, 68 ps, 2.4%; branch 2 at q = (0, 1/7, 0), ×2, 19 cm⁻¹, 3.3 km/s, 64 ps, 2.3%; branch 1 at q = (0, 1/7, 0), ×2, 17 cm⁻¹, 3.0 km/s, 73 ps, 2.1%; branch 3 at q = (1/7, 0, −1/9), ×2, 37 cm⁻¹, 5.5 km/s, 15 ps, 1.8%; branch 3 at q = (1/7, 0, 0), ×2, 42 cm⁻¹, 5.1 km/s, 14 ps, 1.8%; branch 2 at q = (1/7, 0, −1/9), ×2, 21 cm⁻¹, 3.5 km/s, 30 ps, 1.5%. The modes nearest Γ also stand for the longer waves that the mesh misses, so their shares, and those of the lowest frequencies, depend on the mesh.", "It would be 4% higher without four-phonon scattering, the same with one isotope of each element, and the same by relaxation times, which treat every collision as resisting the flow. Tunnelling between modes gives 12% of it, or 0.35 W/(m K), which is left out of the shares of the heat above. Our own correction for the longest sound waves, which phono3py's mesh samples poorly, gives 10% of the conductivity. In grains of 100 nm, whose walls scatter every phonon, it is 2.48 W/(m K), or 81% as much. That includes 0.36 W/(m K) of tunnelling, which was calculated again with the walls' scattering added to the modes' widths. Of the heat in those grains, tunnelling aside, half is carried below 90 cm⁻¹ and nine tenths below 214, and the lowest three branches carry 48%. With tunnelling, the conductivity within such a grain is 2.45 W/(m K) along a, 2.59 along b and 2.45 along c. Tunnelling isn't calculated again for the mean values without four-phonon scattering and with one isotope of each element, but is held at 0.35 W/(m K).", "By the fitted force constants, the lowest optical mode at Γ is 48 cm⁻¹, with 91% of its kinetic energy on O (51% on O1 and 40% on O2); and the lowest mode of the waves that double the cell, at q = (1/2, 1/2, 1/2), is 68 cm⁻¹, with 65% of its kinetic energy on Ba, 20% on Gd and 15% on O. A mode can be low because its atoms are heavy, so these shares needn't show which atom is held most loosely.", "In its harmonic spectrum, by frozen waves, a mode at Γ or on the zone's boundary is too soft, beside the calculation's noise, to be sure of its frequency or that it's real.", "The remaining notes are on the crystal's structure and ground state.", "The crystal's relaxation began in space group P-1 with 10 atoms in the primitive cell, and ended within 0.03 Å of the higher symmetry of space group C2/m."]}, "run_times": {"this_property": ["Drawing of randomly displaced supercells: 2 s on 4 vCPUs (AMD EPYC).", "r²SCAN+U single point, 71 runs (spin-polarised): from 37 s (60 atoms, 2×2×2 k-mesh) to 8.3 min (100 atoms, 6 k-points) on 16 vCPUs (AMD EPYC), summing to 2.1 h.", "r²SCAN+U single point, 2 runs (80 atoms, 4 k-points, spin-polarised): 3.7 to 6.5 min each on 16 vCPUs (AMD EPYC).", "r²SCAN+U single point (100 atoms, 6 k-points, spin-polarised): 41 min on 32 vCPUs (AMD EPYC).", "r²SCAN+U single point, with its SCF unconverged (100 atoms, 6 k-points, spin-polarised): 19 min on 16 vCPUs (AMD EPYC).", "PBEsol+U single point, 4 runs (20 atoms, spin-polarised): from 13 s (24 k-points, light settings) to 19 s (36 k-points) on 4 vCPUs (AMD EPYC), summing to 66 s.", "PBEsol+U single point (20 atoms, 192 k-points, spin-polarised): 26 s on 16 vCPUs (AMD EPYC).", "PBEsol+U search for the lowest filling of the orbitals, 2 runs (20 atoms, 8 k-points, spin-polarised, light settings): 14 s to 2.6 min each on 4 vCPUs (AMD EPYC).", "PBEsol+U relaxation, 2 runs (20 atoms, spin-polarised): 34 s (150 k-points, 2 steps) and 1.9 min (64 k-points, 18 steps) on 16 vCPUs (AMD EPYC).", "PBEsol+U single point with band energies, 3 runs (20 atoms, 150 k-points, spin-polarised): from 17 s (bands at 36 k-points) to 50 s (bands at 243 k-points) on 16 vCPUs (AMD EPYC), summing to 89 s.", "PBEsol+U DFPT permittivity and Born charges with their ground state (20 atoms, 72 k-points, further k-points of its own for the field's response, spin-polarised): 2.4 min on 16 vCPUs (AMD EPYC).", "phono3py and FourPhonon, phonon Boltzmann transport with three-phonon scattering and randomly sampled four-phonon processes, after a fit of force constants to given forces (10 atoms, 882 three-phonon q-points): 5.2 min on 16 vCPUs (AMD EPYC).", "Together these used 66 vCPU-hours."]}}